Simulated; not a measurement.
{"formula": "Be3Al2Si6O18", "space_group": "P6/mcc", "property": "the thermal expansion, the Grüneisen parameter, and the volume and bulk modulus when warm", "method": {"name": "quasi-harmonic phonons, starting from the crystal as relaxed in r²SCAN", "program": "The DFT code; the learned potential PET-OMAD; the learned potential PET-MAD; the learned potential PET-OMat", "settings": {"functional": "r2SCAN", "axes": false}, "run_in": "r²SCAN", "by_quantity": ["bulk modulus: r²SCAN, Reuss's bound at 300 K", "Grüneisen parameter: r²SCAN, quasi-harmonic to first order, at 300 K", "heat capacity: r²SCAN, quasi-harmonic to first order, at constant pressure, with the electrons' part, if any, at 300 K", "linear thermal expansion: r²SCAN, quasi-harmonic to first order, at 300 K; a mean over directions", "mean linear thermal expansion: r²SCAN, quasi-harmonic to first order; a mean over directions"], "in_general": "Phonons at a few wavevectors are calculated with the crystal pulled and pushed, after relaxing it in the chosen functional. Grüneisen's relation gives the expansion, at the volume of 0 K. Further anharmonicity and magnetic disorder are left out. For 50 simple crystals at 300 K, PBEsol and r²SCAN were typically 5–10% off measurement, and one time in ten a quarter off (Adachi, 2009; Corruccini and Gniewek, 1961; others). The DFT code gives the forces and stresses. Our own scripts take the compliance and the phonons by finite differences, and sum over the modes. Learned potentials, on structures that they relaxed, usually guide the choice of wavevectors and swelling.", "caveats": ["Learned potentials only chose its wavevectors and screened its stability.", "This first-order formula was chosen here over the full quasi-harmonic one because it matched measured expansions better, and this crystal may have been among those compared."]}, "caution": "Some of these results are doubtful; see the notes after them.", "values": {"mean_linear_thermal_expansion_at_300_K_by_r²SCAN_in_10⁻⁶/K": 0.3, "mean_linear_thermal_expansion_from_300_to_1000_K_by_r²SCAN_in_10⁻⁶/K": 1.9, "mean_Grüneisen_parameter_at_300_K_by_r²SCAN": 0.09, "thermal_pressure_coefficient_at_300_K_by_r²SCAN_in_MPa/K": 0.19, "Reuss_bulk_modulus_at_300_K_by_r²SCAN_in_GPa": "181.7 (and 185.7 at 0 K without vibrations)", "heat_capacity_at_constant_pressure_at_300_K_by_r²SCAN_in_J/(K·mol_of_atoms)": 14.8, "volume_at_300_K_with_vibrations_by_r²SCAN_in_Å³_per_atom": "11.76 (and 11.68 without them)", "mean_linear_thermal_expansion_at_300_K_in_the_full_quasi-harmonic_approximation_by_r²SCAN_in_10⁻⁶/K": 0.3, "share_of_the_positive_part_of_the_expansion_at_300_K_that_modes_with_a_negative_Grüneisen_parameter_cancel_by_r²SCAN_in_%": 84}, "structure": {"cell": {"a": 9.215, "c": 9.212}, "sites": [["Be", "6f", 0.5, 0, 0.25], ["Al", "4c", "1/3", "2/3", 0.25], ["Si", "12l", 0.1157, 0.3881, 0], ["O", "12l", 0.0738, 0.7633, 0], ["O", "24m", 0.1453, 0.4991, 0.1454]], "relaxed_in": "r²SCAN", "starting_structure": "a measured one from the Crystallography Open Database"}, "notes_on_the_results": {"notes": ["Thermal expansion, quasi-harmonic to first order, in the DFT code with r²SCAN. The phonons are frozen waves at one special wavevector, in a supercell of 116 atoms, with the crystal pulled and pushed by up to 0.8%. The wavevectors were chosen by the learned potentials PET-OMAD and PET-MAD, which give −0.3 and 0.5 × 10⁻⁶/K for the mean coefficient, on structures that the potentials relaxed and DFT didn't. Modes with a negative Grüneisen parameter, which the crystal has, can vary much over the zone, and no finer set could be had, so how much is missed by taking so few isn't known.", "At 300 K the mean linear coefficient is 0.3 × 10⁻⁶/K. The mean coefficient is −0.9 at 100 K, −0.5 at 200 K, 1.1 at 400 K, 1.6 at 500 K, 2.2 at 700 K, 2.7 at 1000 K and 2.8 at 1300 K, and averages 1.9 from 300 to 1000 K. The modes and the stiffness are kept as at 0 K, so a real crystal's coefficient usually rises further when hot.", "At 300 K the coefficient is the mean Grüneisen parameter, 0.09, times the heat capacity, 2.09 J/(K cm³), over three times the bulk modulus, 181.4 GPa by Reuss's bound, all at the volume that zero-point motion gives at 0 K. The first two multiply to the thermal pressure coefficient, by which the pressure rises at fixed volume: 0.19 MPa/K. The full quasi-harmonic approximation, which lets the crystal soften as it swells and here, as a simplification, takes each frequency as a straight line in the strain, gives 0.3 × 10⁻⁶/K, and in insulators tends to overshoot.", "The lowest third of the modes, at 237 cm⁻¹ on average and with 72% of their kinetic energy on O, have a Grüneisen parameter of −0.75, and add −1.4 × 10⁻⁶/K to the mean coefficient. For the middle third (496 cm⁻¹, 61% on O) those are 0.79 and 1.1, and for the highest (938 cm⁻¹, 53% on O) 1.29 and 0.7. Each parameter may be off by 0.4 or more.", "Modes with a negative Grüneisen parameter, which stiffen as the crystal swells, take 1.7 × 10⁻⁶/K from the mean coefficient, which is 84% of what the rest adds. They lie at 176 cm⁻¹ on average, with 79% of their kinetic energy on O.", "Zero-point motion changes the static crystal's volume by +0.73%, and warming to 300 K by a further −0.04%, which makes 11.76 Å³ per atom. That takes the bulk modulus from the static crystal's 185.7 GPa to 181.7. The heat capacity at 300 K is 14.8 J/(K·mol of atoms) at constant volume, and 14.8 at constant pressure.", "The calculated modes' frequencies follow, in cm⁻¹ at the volume of 0 K, with each one's Grüneisen parameter under an even pressure in brackets. At L: 2 × 123 (−1.56), 2 × 135 (−1.81), 2 × 135 (−1.76), 2 × 145 (−0.62), 2 × 155 (−1.45), 2 × 170 (−2.72), 2 × 170 (−3.01), 2 × 182 (−1.52), 2 × 188 (−2.14), 2 × 190 (−2.25), 2 × 206 (−0.72), 2 × 209 (−0.89), 2 × 217 (−1.63), 2 × 226 (−0.81), 2 × 227 (−1.47), 2 × 231 (0.00), 2 × 240 (−0.12), 2 × 242 (0.12), 2 × 259 (0.31), 2 × 270 (0.91), 2 × 271 (−0.26), 2 × 302 (0.38), 2 × 309 (0.04), 2 × 332 (−0.05), 2 × 334 (0.62), 2 × 348 (0.26), 2 × 349 (0.67), 2 × 352 (0.69), 2 × 360 (0.75), 2 × 370 (0.90), 2 × 381 (0.47), 2 × 384 (0.50), 2 × 393 (0.59), 2 × 394 (0.15), 2 × 400 (0.23), 2 × 401 (0.21), 2 × 421 (0.20), 2 × 426 (0.28), 2 × 437 (0.80), 2 × 452 (0.35), 2 × 453 (0.60), 2 × 478 (0.99), 2 × 480 (1.10), 2 × 484 (1.42), 2 × 502 (1.00), 2 × 509 (1.23), 2 × 519 (1.34), 2 × 526 (0.97), 2 × 543 (1.07), 2 × 543 (1.16), 2 × 560 (0.93), 2 × 588 (1.18), 2 × 591 (1.24), 2 × 593 (1.34), 2 × 616 (0.92), 2 × 637 (0.91), 2 × 645 (0.96), 2 × 648 (0.92), 2 × 674 (1.12), 2 × 676 (0.95), 2 × 694 (1.26), 2 × 708 (1.08), 2 × 728 (1.11), 2 × 742 (1.10), 2 × 756 (1.22), 2 × 780 (1.28), 2 × 790 (1.49), 2 × 821 (1.56), 2 × 825 (1.10), 2 × 890 (1.57), 2 × 907 (1.50), 2 × 908 (1.53), 2 × 932 (1.47), 2 × 942 (1.50), 2 × 955 (1.40), 2 × 1010 (1.37), 2 × 1012 (1.34), 2 × 1023 (1.35), 2 × 1042 (1.29), 2 × 1061 (1.23), 2 × 1077 (1.24), 2 × 1139 (1.57), 2 × 1193 (1.40), 2 × 1216 (1.36), 2 × 1221 (1.35), 2 × 1240 (1.30), 2 × 1250 (1.29).", "In DFT the crystal is stable at the wavevectors that were calculated, near the volume that zero-point motion gives it, and hasn't been tested elsewhere. It is stable throughout the zone in the learned potentials PET-OMAD, PET-MAD and PET-OMat, on structures that the potentials relaxed and DFT didn't. Left out are defects, melting and other changes of phase, and any anharmonicity beyond the modes' shift with strain."], "on_the_method": {"caveats": ["Each parameter may be off by 0.4 or more."]}}, "run_times": {"this_calculation": ["The learned potential PET-OMAD, relaxation, and quasi-harmonic phonons in supercells (58-atom unit cell): 6.5 min on 16 vCPUs (AMD EPYC).", "The learned potential PET-MAD, relaxation, and quasi-harmonic phonons in supercells (58-atom unit cell): 8.1 min on 16 vCPUs (AMD EPYC).", "The learned potential PET-OMat, relaxation, and quasi-harmonic phonons in supercells (58-atom unit cell): 3.8 min on 16 vCPUs (Intel Xeon).", "r²SCAN single point, 66 runs: from 8 s (58 atoms, 4×4×4 k-mesh) to 1.9 min (116 atoms, 12 k-points) on 16 vCPUs, summing to 46 min.", "Together these used 17 vCPU-hours."]}}